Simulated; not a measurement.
{"formula": "Ag2ZnSnTe3S", "space_group": "Cm", "property": "surface energy and work function", "of": {"face": "(1 1 0)", "terminations": ["half a plane of Te, with Zn at 0.75 Å beneath it as cut", "half a plane of Te, with Ag at 0.96 Å beneath it as cut"]}, "method": {"name": "r²SCAN+rVV10 on a slab", "program": "dft", "known_error": "In our r²SCAN tests, work functions were 0.2 eV too low on average and up to 0.7 (37 faces of 16 crystals), and five elements' mean surface energies within 21% of measurement; compounds' are untested."}, "notes": ["The surface stress is rough: in our test on one face of a metal, it went from 0.8 to 1.9 N/m with the mesh and the thickness.", "The cut leaves half of one plane on each side, and a face that ends in a whole plane can have very different values.", "The slab's two sides differ, so its energy and stress are their means, and any pair of numbers is in the order of the terminations.", "The slab is bare and stoichiometric. A learned potential (PET-OMat) chose its cut and starting positions, from which r²SCAN+rVV10 relaxed it, with its middle held. A reconstruction may have been missed, and no other thickness was tried.", "The values leave out spin–orbit coupling.", "The remaining notes are on the crystal's structure and ground state.", "r²SCAN+rVV10 puts Cu's and Ag's filled d levels too high, so such a compound's gap is typically 0.6 to 1.1 eV too narrow, and can close."], "caution": "Some of these results are doubtful; see the notes after them.", "structure": {"cell": {"a": 8.418, "b": 8.656, "c": 7.628, "beta": 123.26}, "sites": [["Ag", "4b", 0, 0.2216, 0], ["Zn", "2a", 0.4659, 0, 0.4602], ["Sn", "2a", 0.9992, 0, 0.4731], ["Te", "2a", 0.6027, 0, 0.2151], ["Te", "4b", 0.1098, 0.262, 0.721], ["S", "2a", 0.1317, 0, 0.2521]], "relaxed_in": "r²SCAN+rVV10", "starting_structure": "a calculated one from the Open Quantum Materials Database", "slab": {"atoms": 48, "thickness_A": 16.4, "surface_cell": {"a": 7.63, "b": 11.56, "gamma": 105.1}}}, "values": {"mean_surface_energy_J_per_m2": 0.51, "work_function_eV": null, "mean_tensile_surface_stress_averaged_over_directions_N_per_m": 0.5, "outer_atoms_move_out_from_slab_middle_A": [{"Te": 0.06}, {"Te": -0.15}]}, "ground_state": {"method": "r²SCAN+rVV10", "program": "dft", "energy_above_hull_meV_per_atom": 100, "magnetic_order": "none"}, "notes_on_the_results": {"notes": ["The crystal has next to no gap, but the slab has one of 0.24 eV, and its Fermi level is taken at the middle of that. So its levels are unreliable, and aren't given as values.", "Relaxing moves Zn atoms by up to 1.6 Å, so the values are of a face that has rearranged, and may no longer end as it was cut.", "The cut breaks 4.7 Ag–Te (2.77 Å), 3.5 Zn–Te (2.65 to 2.68 Å) and 1.2 Sn–Te (2.79 Å) bonds per nm², for the two new faces together.", "Another cut of this face, which the learned potential puts about as low or lower, wasn't calculated to the end or failed a check."]}, "run_times": {"this_property": ["The learned potential PET-OMat, first guess at the structure, which DFT may not use (8 atoms): 12 s on 4 vCPUs (Intel Xeon).", "The learned potential PET-OMat, screening and relaxations of candidate slabs, 3 runs (at most 112 atoms): from 49 s (1 face) to 5.3 min (13 faces) on 16 vCPUs (AMD EPYC), summing to 7.3 min.", "r²SCAN+rVV10 relaxation in a fixed cell, 3 runs (cell with vacuum): from 5 s (16 atoms, 36 k-points, 5 steps) to 14 s (48 atoms, 20 k-points, 11 steps) on one H100 GPU, summing to 26 s.", "r²SCAN+rVV10 relaxation in a fixed cell, 2 runs (48 atoms, cell with vacuum): 6.6 min (15 k-points, 9 steps) and 8.6 min (20 k-points, 14 steps) on 16 vCPUs (Intel Xeon).", "r²SCAN+rVV10 single point, 2 runs: 73 s (8 atoms, 891 k-points) and 2.1 min (16 atoms, 81 k-points, cell with vacuum) on 4 vCPUs.", "r²SCAN+rVV10 single point, 5 runs: from 93 s (16 atoms, 480 k-points) to 3.5 min (48 atoms, 32 k-points, cell with vacuum) on 16 vCPUs, summing to 12 min.", "r²SCAN+rVV10 single point, 2 runs: 5 s (8 atoms, 960 k-points) and 8 s (16 atoms, 480 k-points) on one H100 GPU.", "r²SCAN+rVV10 single point with band energies (16 atoms, 81 k-points, bands at 20 k-points, cell with vacuum): 1.9 min on 4 vCPUs (AMD EPYC 9R45).", "r²SCAN+rVV10 single point with band energies (48 atoms, 40 k-points, bands at 17 k-points, cell with vacuum): 5.9 min on 16 vCPUs (Intel Xeon).", "Together these used 11 vCPU-hours and 39 s of an H100.", "These runs were for 5 cuts of its faces together."]}}